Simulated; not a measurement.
{"formula": "Ti9In2Ga", "space_group": "P4/mmm", "property": "electric field gradients and quadrupole couplings", "method": {"name": "r²SCAN", "program": "dft", "known_error": "In our tests on 74 crystals, none a known magnet or with a U, 83 quadrupole couplings lay typically 10% from the measured ones, but small ones can be far off, and in four salts with nearly degenerate d orbitals Fe's Mössbauer splittings were mostly 1.6 to 3 times too large."}, "notes": ["The gradients are for atoms at rest. Vzz is the tensor's principal value of largest size. A coupling is the size of eQVzz/h, for the isotope's tabulated quadrupole moment Q (Stone, IAEA, INDC(NDS)-0833, 2021). A site's number counts its element's sites in the structure's order.", "Spin–orbit coupling is left out, which can move the gradients at and beside In. In our tests it moved some heavy elements' by next to nothing, and Bi's in Bi₂Se₃ by over half.", "The gradients are those of the magnetic state, whose order, uneven filling of the orbitals or slight distortion can give a site a gradient or an asymmetry that the structure's symmetry forbids. Where it makes a site's atoms differ, the largest is given. An NQR line leaves out the hyperfine field of that order, which would split it.", "The remaining notes are on the crystal's structure and ground state.", "r²SCAN can give a metal moments that are too large, or that the real one lacks, and can choose the wrong order."], "caution": "Some of these results are doubtful; see the notes after them.", "structure": {"cell": {"a": 4.171, "c": 12.457}, "sites": [["Ti", "1a", 0, 0, 0], ["Ti", "2e", 0, 0.5, 0.5], ["Ti", "2g", 0, 0, 0.3267], ["Ti", "4i", 0, 0.5, 0.1573], ["In", "2h", 0.5, 0.5, 0.3291], ["Ga", "1c", 0.5, 0.5, 0]], "relaxed_in": "r²SCAN", "starting_structure": "a calculated one from the Alexandria database"}, "values": {"sites": {"Ti1": {"Vzz_1e21_V_per_m2": -1.74, "asymmetry": 0.0, "isotope": "49Ti", "quadrupole_coupling_size_MHz": 10.4, "highest_NQR_line_MHz": 2.23}, "Ti2": {"Vzz_1e21_V_per_m2": -1.24, "asymmetry": 0.3, "isotope": "49Ti", "quadrupole_coupling_size_MHz": 7.42, "highest_NQR_line_MHz": 1.57}, "Ti3": {"Vzz_1e21_V_per_m2": -1.35, "asymmetry": 0.0, "isotope": "49Ti", "quadrupole_coupling_size_MHz": 8.06, "highest_NQR_line_MHz": 1.73}, "Ti4": {"Vzz_1e21_V_per_m2": -1.53, "asymmetry": 0.16, "isotope": "49Ti", "quadrupole_coupling_size_MHz": 9.14, "highest_NQR_line_MHz": 1.95}, "In": {"Vzz_1e21_V_per_m2": 0.08, "asymmetry": 0.0, "isotope": "115In", "quadrupole_coupling_size_MHz": 1.51, "highest_NQR_line_MHz": 0.251}, "Ga": {"Vzz_1e21_V_per_m2": -0.35, "asymmetry": 0.0, "Vzz_axis": "along c", "isotope": "69Ga", "quadrupole_coupling_size_MHz": 1.45, "highest_NQR_line_MHz": 0.726}}}, "ground_state": {"method": "r²SCAN", "program": "dft", "energy_above_hull_meV_per_atom": 15, "magnetic_order": "ferromagnetic"}, "notes_on_the_results": {"notes": ["By Löwdin's projections, Ga's p orbital along the axis of Vzz holds 0.99 electrons, and the two across it 1.01 each on average. These counts move charge from anions to cations, so they compare only between sites with like neighbours, and to about 0.03 electron. In our tests an imbalance of under 0.2 electron followed the gradient poorly.", "At Ti1, Ti2, Ti3, Ti4 and In, a coarser mesh of k-points may change the gradient by up to a quarter, or by 0.04 × 10²¹ V/m² where it is small."]}, "run_times": {"this_property": ["r²SCAN single point with electric field gradients, 2 runs (12 atoms, spin-polarised): 41 s (392 k-points) and 57 s (864 k-points) on 16 vCPUs (AMD EPYC).", "r²SCAN single point (12 atoms, 400 k-points, spin-polarised): 47 s on 16 vCPUs (AMD EPYC).", "Together these used 39 vCPU-minutes."]}}